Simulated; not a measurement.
{"formula": "RbH2PO4", "space_group": "P2_1/m", "property": "refractive index and optical absorption", "method": {"name": "r²SCAN by independent particles, moved to HSE06's gap, without excitons, local fields, phonons or spin–orbit coupling", "program": "dft", "known_error": "In our tests on 54 crystals with direct gaps over 1.2 eV, it missed the refractive index measured below the gap by 3% on average, while Abbe numbers were about a quarter too high, and absorption near the edge was often only half the measured."}, "notes": ["The onsets share the error of HSE06's gap. In our tests on 19 crystals other than halides to which it gave over 6 eV, HSE06 missed the measured gap, mostly an edge of absorption, by 0.65 eV on average, and was usually too narrow.", "The remaining notes are on the crystal's structure and ground state.", "The gap in r²SCAN is typically 20 to 30% too narrow, by our tests."], "caution": "The crystal's structure or ground state is in some doubt; see the notes after the results.", "values": {"refractive_index_at_long_wavelengths": 1.51, "electronic_permittivity": 2.29, "refractive_index_at_589_nm": 1.52, "refractive_index_at_589_nm_by_polarisation": {"along b": 1.5, "at 9° from c": 1.52, "nearly perpendicular to the bc plane": 1.54}, "birefringence_at_long_wavelengths": 0.04, "birefringence_at_589_nm": 0.041, "abbe_number": 88, "onset_of_direct_absorption_at_1_per_μm_eV": 8.52, "onset_above_band_gap_eV": 1.45, "onset_of_direct_absorption_at_10_per_μm_eV": 9.16, "direct_absorption_at_589_nm_per_μm": 0, "efficiency_of_an_ideal_solar_cell_0.5_μm_thick_by_direct_absorption_percent": 0.0}, "measured": ["Measured on RbH2PO4 (I-42d): refractive index 1.5125 (at 500 nm, in the basal plane).", "Measured on RbH2PO4 (I-42d): refractive index 1.5434 (at 300 nm, in the basal plane).", "Measured on RbH2PO4 (I-42d): refractive index 1.4941 (at 1000 nm, in the basal plane).", "Measured on RbH2PO4 (I-42d): refractive index 1.5078 (at 589 nm, in the basal plane).", "Measured on RbH2PO4 (I-42d): refractive index 1.4813 (at 500 nm, along c).", "Measured on RbH2PO4 (I-42d): refractive index 1.5 (single crystal, at 694 nm, in the basal plane, 293 K)."], "structure": {"cell": {"a": 4.875, "b": 6.021, "c": 7.481, "beta": 107.49}, "sites": [["Rb", "2e", 0.2751, 0.25, 0.7444], ["H", "2a", 0, 0, 0], ["H", "2e", 0.6823, 0.25, 0.3718], ["P", "2e", 0.211, 0.25, 0.2451], ["O", "2e", 0.5015, 0.25, 0.4099], ["O", "2e", 0.9726, 0.25, 0.3341], ["O", "4f", 0.2126, 0.0401, 0.1262]], "relaxed_in": "r²SCAN", "starting_structure": "a calculated one from the Materials Project"}, "ground_state": {"method": "r²SCAN", "program": "dft", "energy_above_hull_meV_per_atom": 12, "magnetic_order": "none"}, "notes_on_the_results": {"notes": ["Every transition is moved up by 1.13 eV, which makes the least direct gap 7.23 eV, as in HSE06. The band gap in HSE06 is 7.07 eV, and without phonons nothing is absorbed between the two.", "The transition across r²SCAN's least direct gap, at Γ, is weak: its Kane energy 2|p|²/m is 0.02 eV, as a mean over polarisations. That is summed over the 2 transitions within about 0.03 eV of the lowest. The first transition at that point whose mean Kane energy is 1 eV or more lies 1.39 eV higher.", "Direct absorption that is under 1 per μm, but can still matter in a thick piece, begins at the least direct gap of 7.23 eV.", "Some polarisation reaches 1 per μm at 8.42 eV, and at 8.59 eV all of them do, a spread of 0.16 eV. The first polarisation lies at 26° from a and the last at 38° from c, 84° apart.", "Up to 14 eV, the mean ε₂, smoothed, has peaks of 2.1 at 11.0 eV and 2.2 at 12.3 eV.", "The remaining notes are on the crystal's structure and ground state.", "The crystal lies 12 meV per atom above another structure of this formula, one from the Materials Project in space group Fdd2."]}, "run_times": {"this_property": ["HSE06 single point with band energies (16 atoms, 24 k-points, bands at 4 k-points): 14 s on 16 vCPUs (AMD EPYC).", "r²SCAN single point with independent-particle optics, 2 runs (16 atoms, 72 k-points): 17 s (1 k-point for the optics, 33 empty bands) and 4.0 min (50 empty bands) on 4 vCPUs (AMD EPYC).", "Together these used 21 vCPU-minutes."]}}